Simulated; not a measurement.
{"step": "Ir(MeCp)(cod)* → Ir(cyclo[CCH2CH2CHCHCH2CH2CH])(MeCp)* + H*", "covered_by": "(MeCp)*, 2 in the cell, or 1.2 a nm²", "abbreviations": {"MeCp": "methylcyclopentadienyl, C6H7", "cod": "1,5-cyclooctadiene, C8H12"}, "face": "Ir(111)", "about": "Part of a network of reactions for the thermal atomic layer deposition of Ir on itself. The slab was cut from the crystal at rev-vdW-DF2's lattice (a = 3.859 Å), and is 11.1 Å thick, with its lowest 67% of atoms held. In rev-vdW-DF2's tests of this slab with Cl, CO and an adatom, a finer k-mesh than the energies' moved an energy of adsorption by up to 0.02 eV (1.0%), a wider cell (where the site was the same) by 0.05 eV (2.3%), and more held layers by 0.06 eV (2.9%), where the percentages are of those energies' mean size.", "method": "Plane-wave PAW DFT in our DFT code. rev-vdW-DF2 made the structures and vibrations, from starts that learned potentials proposed, and r²SCAN+rVV10, optB88-vdW and RPBE are single points on those structures. optB88-vdW is close kin to rev-vdW-DF2, so their agreement shows little. RPBE has no dispersion, so it binds large fragments too weakly, to the slab and to each other. A star marks what is adsorbed. Energies are electronic, with no zero-point energy unless they say so. PET-MAD ran with D3 dispersion. The slab is Ir150, with its lowest 100 atoms held, in a cell of 1.61 nm² by 30 Å, with a dipole correction. Its k-mesh is 2×2 shifted for structures and 3×3 shifted for energies, which are extrapolated from a Gaussian smearing of 0.2 eV. Each energy had a search for lower electronic states. rev-vdW-DF2's also tested for a magnet, and the other methods have spin only where it found one. In a bond or a structure the slab's atoms are marked (s) and the layer's (l), and z is from the slab's highest atom under the layer alone. Atoms count as bonded within 1.22 times the sum of their covalent radii plus 0.1 Å, and hollows of different stacking aren't told apart. Wavenumbers are with the slab held still, so by the reduced mass the stretch of a bond to one of its atoms is too low, by up to about half where that atom is much the lighter. The layer is held still too, so the stretch of a heavy atom's bond to one of its light atoms can be several times too low. The layer's copies are spectators, and whatever the equation names is added to them. Every structure has that same count, which stay whole on the slab but are arranged anew, and its energy is taken against the layer alone, as its own search arranged it, which needn't be the lowest way. What is added can squeeze the spectators into the rest of a small cell, which can cost more than on a wide face at this coverage. Only a metal atom that is added, bare or in a complex, may bond to spectators, and not if one of its ligands is their like. Any other bond to one counts as another species, and so as another step. Whether such a layer would form, or last at a process's temperature, isn't tested here. Each reactant and product is at its lowest found, in a cell of its own with the whole layer. But Ir(MeCp)(cod)* was sought by landing the free molecule, so a lower form may lie behind a barrier. A path may pass through such a form, and the values still count from the given one.", "the_layer_alone_in_rev-vdW-DF2": {"copies_by_their_bonds": {"C to 1 Ir (×5)": 2}}, "search": "The learned potential PET-MAD began 18 scans and 40 guesses with the bonds half made, tried tops in 112 further arrangements of the spectators, and refined the lowest. DFT tried 3 of its lowest paths, and a lower one may exist. Moves between sites, of the spectators too, are taken to be faster than the step.", "known_errors": ["Against 15 barriers of small molecules on Ru, Rh, Ir and NiAl, derived from measurements (three are those of functionals that match molecular beams, one of them RPBE), the mean absolute error was 0.41 eV (46% of the mean size) in rev-vdW-DF2, 0.50 (55%) in r²SCAN+rVV10, 0.35 (39%) in optB88-vdW and 0.16 (18%) in RPBE. On average rev-vdW-DF2 put the 7 from the gas 0.56 eV (77%) too low, the 5 splittings on the surface 0.29 eV (31%) too low and the 3 recombinations 0.28 eV (22%) too high. In rev-vdW-DF2, 29 differences between them of over 0.2 eV (0.87 on average) were 58% off, and 86% had the right sign. So rev-vdW-DF2 missed our pass mark (0.2 eV and 25%, with differences under 50% off and 85% right in sign). RPBE met it. Trends between faces are barely tested. No measured case had a halogen, a precursor or a large ligand, or was on Mo or a silicide.", "In all 26 whole reactions that were checked against tabulated enthalpies (of metal halides, carbonyls and RuO₄), all four methods put the way from the gaseous precursor to the film too far uphill, by a mean 1.6 to 1.9 eV a molecule (47% to 57% of the mean size). Their spread doesn't show this error, and how it's shared among the steps is unknown.", "That check is of clean faces. Among spectators only two values were checked, water's binding among O on Ru and CO's barrier to burning among O on Rh (with 0.44 of a layer, against the measured 0.5), and the mean absolute error was 0.18 eV (20% of the mean size) in rev-vdW-DF2, 0.33 (37%) in r²SCAN+rVV10, 0.18 (21%) in optB88-vdW and 0.27 (30%) in RPBE. These are too few for a pass.", "A lower arrangement may exist. A fragment that is no step's reactant has seldom had such a start.", "Of 161 random states and tops on covered faces, a search twice as long from another seed found one lower by over 0.1 eV for 29 (18%), by 1.12 eV at most, and only a higher one for 25. It found one for 1 of the 2 that had none.", "In 14 random cases with no spin in the narrower cells, VASP's r²SCAN+rVV10 gave the saddles' heights over their two ends within 0.008 eV of this program's on average (1.0% of their mean size), and 0.04 eV at worst."], "outcome": "The top is a saddle that was converged on DFT's forces, with a negative curvature along its mode. DFT relaxations from its two sides gave the structures before and after it. Those could stop at 0.05 eV/Å, so either may be a shelf and no true minimum.", "top_above_the_reactants_eV": {"covered": {"rev-vdW-DF2": 0.75, "r²SCAN+rVV10": 0.55, "optB88-vdW": 1.08, "RPBE": 2.35, "range": "1.80 eV, 152% of their mean size (0.53 eV without RPBE)"}, "clean": {"r²SCAN+rVV10": 0.13, "optB88-vdW": 0.55, "RPBE": 1.57}}, "top_above_the_free_molecule_eV": {"covered": {"rev-vdW-DF2": -0.39, "r²SCAN+rVV10": -0.87, "optB88-vdW": -0.33, "RPBE": 2.91, "range": "3.78 eV, 336% of their mean size (0.54 eV without RPBE)", "signs": "differ, but only by RPBE's"}, "clean": {"r²SCAN+rVV10": -1.52, "optB88-vdW": -0.82, "RPBE": 2.01}}, "rise_of_the_top_from_the_clean_face_eV": {"r²SCAN+rVV10": 0.65, "optB88-vdW": 0.5, "RPBE": 0.9, "signs": "agree"}, "rates": {"about": "By transition-state theory, at kT/h over the highest in free energy of the top and the two sides, with no tunnelling, diffusion or count of equivalent paths. Where two fragments meet, a constant is per site, and is to be multiplied by both coverages. The adsorbate's atoms vibrate harmonically on a rigid slab, with imaginary modes and those under 50 cm⁻¹ raised to that, which understates the entropy of what is loosely bound. They leave out the layer's own vibrations and the entropy of its arrangements. The products apart have no energy here, so no rise to them is counted.", "°C": [200, 300, 400], "forward": {"rev-vdW-DF2_zero_point_change_to_the_top_eV": -0.24, "rev-vdW-DF2_prefactor_over_the_top_at_300_°C_per_s": "8.3e+10", "log10_rate_constant_per_s": {"rev-vdW-DF2": [5.4, 6.4, 7.1], "r²SCAN+rVV10": [7.5, 8.1, 8.6], "optB88-vdW": [2.0, 3.5, 4.7], "RPBE": [-11.6, -7.6, -4.8], "range": [19.1, 15.7, 13.4], "range_without_RPBE": [5.5, 4.6, 3.9]}}, "from_the_gas": {"about": "Of an ideal gas that is trapped at every collision, and then either leaves or takes this step, on 15 sites a nm². It assumes a free way to where the path begins, which may be a ready hole in the layer, so the real chance may be orders of magnitude lower.", "collisions_per_site_and_s_at_10_Pa": [4100.0, 3800.0, 3500.0], "log10_chance_per_collision_if_the_way_in_is_free": {"rev-vdW-DF2": [-0.5, -1.4, -2.1], "r²SCAN+rVV10": [0.0, 0.0, 0.0], "optB88-vdW": [-1.0, -1.9, -2.6], "RPBE": [-35.5, -30.4, -26.8], "range": [35.5, 30.4, 26.8], "range_without_RPBE": [1.0, 1.9, 2.6]}}}, "in_rev-vdW-DF2": {"apart": {"Ir(MeCp)(cod)*": "no bond to the slab", "H*": "H to 1 Ir"}, "along_the_path": {"before": {"eV_against_the_top_on_the_structures_mesh": -0.01, "parting_C15–H16_Å": 1.24, "bonded": "Ir to 1 Ir; C to 1 Ir (×4); H to 1 Ir"}, "top": {"eV_against_the_top_on_the_structures_mesh": 0.0, "parting_C15–H16_Å": 1.34, "bonded": "Ir to 1 Ir; C to 1 Ir (×4); H to 1 Ir"}, "after": {"eV_against_the_top_on_the_structures_mesh": -1.01, "parting_C15–H16_Å": 2.59, "bonded": "Ir to 2 Ir; C to 1 Ir (×4); H to 2 Ir"}}, "at_the_top": {"bonds_to_the_slab_Å": {"Ir1–Ir(s)": [2.95], "C11–Ir(s)": [2.19], "C13–Ir(s)": [2.09], "C15–Ir(s)": [2.17], "H16–Ir(s)": [1.73], "C17–Ir(s)": [2.1]}, "own_bonds_Å": {"Ir1–C6": 2.39, "C2–C6": 1.49, "Ir1–C7": 2.11, "C6–C7": 1.43, "Ir1–C9": 2.18, "C7–C9": 1.45, "C9–C11": 1.49, "C6–C13": 1.5, "C11–C13": 1.52, "Ir1–C15": 2.16, "C15–H16": 1.34, "Ir1–C17": 2.29, "C15–C17": 1.48, "Ir1–H18": 1.84, "C17–H18": 1.23, "C17–C19": 1.53, "C19–C22": 1.54, "Ir1–C25": 2.16, "C22–C25": 1.52, "Ir1–C27": 2.2, "C25–C27": 1.43, "C27–C29": 1.52, "C15–C32": 1.52, "C29–C32": 1.54}, "bader_charge_e": -0.04, "bader_charges_e": {"Ir1": 0.46, "C2": 0.03, "C6": -0.05, "C7": -0.11, "C9": -0.09, "C11": -0.1, "C13": -0.09, "C15": -0.24, "C17": -0.17, "C19": 0.05, "C22": 0.04, "C25": -0.07, "C27": -0.08, "C29": 0.05, "C32": 0.06}, "work_function_eV": {"the_layer_alone": 4.43, "with_it": 3.52}, "wavenumbers_cm-1": "300i 39 61 90 105 119 131 140 171 172 191 203 221 255 269 280 297 323 341 369 377 380 455 474 504 514 586 598 600 617 644 692 718 752 769 796 816 830 843 851 870 881 890 894 929 935 941 967 978 983 986 989 998 1008 1030 1050 1081 1122 1147 1161 1172 1177 1197 1205 1212 1215 1235 1257 1266 1293 1296 1305 1314 1347 1348 1388 1402 1412 1414 1432 1434 1435 1455 1506 1780 2796 2834 2850 2893 2902 2907 2931 2953 2954 2975 2977 2992 2993 3007 3026 3055 3073", "to_the_nearest_spectators_Å": ["H34–H(l) 2.19", "H20–H(l) 2.20"], "structure_Å": "Ir1 0.00 0.00 2.72; C2 3.27 -0.78 3.28; H3 3.68 -0.25 2.40; H4 4.00 -1.57 3.53; H5 3.22 -0.08 4.13; C6 1.95 -1.37 2.95; C7 0.87 -1.53 3.88; H8 0.91 -1.30 4.95; C9 -0.23 -2.12 3.16; H10 -1.17 -2.41 3.63; C11 0.31 -2.83 1.96; H12 0.14 -3.93 2.04; C13 1.78 -2.45 1.92; H14 2.44 -3.30 2.22; C15 -1.76 0.97 1.94; H16 -1.68 -0.31 1.55; C17 -0.71 2.02 1.90; H18 0.43 1.57 1.87; C19 -0.72 3.10 2.99; H20 -0.26 4.00 2.56; H21 -1.76 3.38 3.22; C22 0.08 2.67 4.23; H23 1.13 2.98 4.09; H24 -0.28 3.22 5.12; C25 0.06 1.18 4.52; H26 0.89 0.86 5.17; C27 -1.14 0.42 4.55; H28 -1.13 -0.48 5.18; C29 -2.52 1.04 4.35; H30 -3.26 0.45 4.92; H31 -2.53 2.05 4.79; C32 -2.95 1.08 2.87; H33 -3.63 0.25 2.64; H34 -3.51 2.01 2.63; Ir(s) 0.86 0.11 -0.10; Ir(s) -0.49 -2.29 0.00; Ir(s) 2.23 -2.22 -0.11; Ir(s) -1.94 0.20 -0.08; Ir(s) -0.52 2.52 -0.13; H(l) -5.67 2.33 2.55; H(l) -1.29 5.93 2.80"}}, "notes": ["Ir(MeCp)(cod)* is bound differently on the clean face (C to 1 Ir), so the two faces' values are of unlike states.", "The clean face's top is no saddle.", "In RPBE the reactant lies above the free molecule at this structure, so barriers and rates from that state mean little there."], "doubts": ["The barrier to getting through the layer from the gas has no estimate here, and may be what limits this step."], "run_times": ["a search for a fragment's layers with the learned potential PET-MAD (241 atoms): 2,875 s on 16 vCPUs (AMD EPYC).", "anneals by molecular dynamics, and relaxations with a learned potential, and not DFT (176 atoms): 143 s on one shared H100.", "relaxations with a learned potential, and not DFT (176 atoms): 1 s on one shared H100.", "rev-vdW-DF2 relaxation of a slab in our DFT code, 4 runs (176 atoms): 231 to 482 s each on 16 vCPUs (AMD EPYC).", "a run of our DFT code that needed more memory (176 atoms): 239 s on 16 vCPUs (AMD EPYC).", "rev-vdW-DF2 single point on a slab in our DFT code, with a search for lower electronic states, 2 runs (176 to 210 atoms): 678 to 791 s each on 32 vCPUs (AMD EPYC).", "a search for a fragment's poses with the learned potential PET-MAD (184 atoms): 1,918 s on 16 vCPUs (AMD EPYC).", "a search for a step's saddles with the learned potential PET-MAD, 2 runs (184 to 210 atoms): 1,335 to 1,929 s each on 16 vCPUs (AMD EPYC).", "a search for a fragment's poses among spectators with the learned potential PET-MAD (210 atoms): 1,465 s on 16 vCPUs (Intel Xeon).", "rev-vdW-DF2 search for a saddle and its ends in our DFT code, with the learned potential PET-MAD choosing the steps (210 atoms): 9,732 s on 16 vCPUs (Intel Xeon).", "r²SCAN+rVV10 single point on a slab in our DFT code, with a search for lower electronic states (176 atoms): 624 s on 16 vCPUs (AMD EPYC).", "optB88-vdW single point on a slab in our DFT code, with a search for lower electronic states (176 atoms): 229 s on 16 vCPUs (AMD EPYC).", "RPBE single point on a slab in our DFT code, with a search for lower electronic states (176 atoms): 184 s on 16 vCPUs (AMD EPYC).", "rev-vdW-DF2 single point on a slab in our DFT code, with a search for lower electronic states (176 atoms): 116 s on 16 vCPUs (AMD EPYC).", "r²SCAN+rVV10 single point on a slab in our DFT code, with a search for lower electronic states (210 atoms): 975 s on 32 vCPUs (Intel Xeon).", "optB88-vdW single point on a slab in our DFT code, with a search for lower electronic states (210 atoms): 160 s on 32 vCPUs (AMD EPYC).", "RPBE single point on a slab in our DFT code, with a search for lower electronic states (210 atoms): 121 s on 32 vCPUs (AMD EPYC).", "rev-vdW-DF2 force constants of an adsorbate by finite differences in our DFT code, 6 runs (210 atoms): 1,808 to 5,973 s each on 16 vCPUs (AMD EPYC, Intel Xeon)."]}